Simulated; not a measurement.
{"formula": "BaMgTe2", "space_group": "Pnma", "property": "point defect", "of": {"defect": "F on Te's site", "site": ["Te", "4c", 0.1259, 0.25, 0.7535]}, "method": {"name": "HSE06 supercell at one k-point, with the atoms held where r²SCAN+rVV10 left them after a search in PBEsol, and corrected for its size", "program": "VASP 6.6.1, with our DFT code for the band gap and the permittivities, and pydefect 0.10.1 for the correction"}, "notes": ["Charges from +1 to −1 were calculated, in a supercell of 64 atoms whose images lie 12.2 Å apart. There, at one mean-value k-point, away from Γ, VASP relaxed twelve defect structures with PBEsol, and then, with r²SCAN+rVV10, the best at each charge that the defect held. A relaxation stops, often at its first step in the second functional, once it is predicted to gain under 4 meV more in the first or 8 meV in the second, and that gain is counted. One that runs out of steps may have up to 50 meV left. The size correction (after Kumagai and Oba) uses a static permittivity of 11 to 25 by axis. Of two sites it is on the one that is lowest at a charge of +1, by 0.55 eV in PBEsol. Its other charges were started only there, and on another site its levels may differ.", "Only the nearest neighbours are listed, so longer bonds may be left out.", "The remaining notes are on the crystal's structure and ground state.", "The gap in r²SCAN+rVV10 is typically 20 to 30% too narrow, by our tests.", "With spin–orbit coupling a gap in r²SCAN+rVV10 is usually too narrow, so it needn't be nearer the real one than the gap without."], "caution": "Some of these results are doubtful; see the notes after them.", "structure": {"cell": {"a": 8.009, "b": 4.632, "c": 14.987}, "sites": [["Ba", "4c", 0.1248, 0.25, 0.1408], ["Mg", "4c", 0.4112, 0.25, 0.8927], ["Te", "4c", 0.1259, 0.25, 0.7535], ["Te", "4c", 0.2201, 0.25, 0.4765]], "relaxed_in": "r²SCAN+rVV10", "starting_structure": "a calculated one from the Alexandria database"}, "values": {"host_band_gap_eV": 1.95, "stable_charges": null, "transition_levels": [{"charges": "+1/-1", "above_valence_band_eV": null, "below_conduction_band_eV": null}]}, "ground_state": {"method": "r²SCAN+rVV10", "program": "our DFT code", "energy_above_hull_meV_per_atom": 37, "magnetic_order": "none"}, "notes_on_the_results": {"notes": ["VASP then ran HSE06 on two of the defect's structures and on the perfect cell, with the atoms held. Those are the states that were stable in r²SCAN or might become so, and the hybrid hasn't tested any other charge. The valence-band top is the perfect cell's highest level, moved by r²SCAN's step from its k-point to the true top, and the gap of 1.9 eV is HSE06's by our DFT code. These values leave out spin–orbit coupling, which narrows the ground state's gap by 0.12 eV.", "As the Fermi level rises through the gap, the defect's charge seems to go from +1 to −1. (+1/−1) isn't settled: at a charge of 0, the search for a trapped electron found only one that has at most a quarter of its orbital on any one atom, and whose depth this method can't give. Whatever that state's energy, the charges +1 and −1 cross 1.92 eV above the valence-band top and 0.03 eV below the conduction-band bottom, so the donor level is at least that deep. The charge of −1 may not be stable at all, since the state at a charge of 0 may lie lower.", "Counting from the valence-band top, the study from r²SCAN+rVV10's energies, in the same gap, has (+1/−1) unsettled at 1.90 eV.", "At a charge of +1, it has 1 Mg at 1.91 Å and 2 Ba at 2.78 Å, where Te had 2 Mg at 2.79 to 3.09 Å and 4 Ba at 3.45 to 3.49 Å (of which 2 Ba are now 4.47 to 4.51 Å away and 1 Mg is now 4.60 Å away), and lies 1.4 Å off the site. At a charge of −1, it has 1 Mg at 1.92 Å and 2 Ba at 2.62 Å, where Te had 2 Mg at 2.79 to 3.09 Å and 4 Ba at 3.45 to 3.49 Å (of which 2 Ba are now 4.81 Å away and 1 Mg is now 3.66 Å away), and lies 1.8 Å off the site, and one Mg atom has moved 1.0 Å towards the defect's site."], "on_the_method": {"known_error": "Twenty donors' levels were 0.13 eV from measured ones on average, but the eight deeper than 0.1 eV were 0.3 off and the worst 1.2."}}, "run_times": {"this_property": ["Our DFT code, r²SCAN single point, 2 runs (16 atoms): 25 s (24 k-points) and 34 s (72 k-points) on 4 vCPUs (Intel Xeon).", "Our DFT code, r²SCAN single point with band energies (16 atoms, 24 k-points, bands at 86 k-points): 40 s on 4 vCPUs (Intel Xeon 6975P-C).", "Our DFT code, r²SCAN single point with band energies (16 atoms, 24 k-points, bands at 7 k-points): 5 s on 16 vCPUs (AMD EPYC).", "Our DFT code, HSE06 single point (16 atoms, 30 k-points): 90 s on 32 vCPUs (AMD EPYC).", "Our DFT code, r²SCAN single point with band energies (16 atoms, 32 k-points, bands at 4 k-points): 21 s on 4 vCPUs (AMD EPYC).", "Our DFT code, r²SCAN DFPT Γ-point phonons, permittivity and Born charges with their ground state (16 atoms, 30 k-points, further k-points of its own for the field's response): 86 s on 16 vCPUs (AMD EPYC).", "pydefect, finite-size charge corrections, 16 runs: 2 to 4 s each on 4 vCPUs, summing to 41 s.", "Its runs, timed or not, include those on the perfect crystal, and the semilocal search for the defect's structures."]}}